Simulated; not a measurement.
{"formula": "Mn2CrSbO6", "space_group": "P2_1/c", "property": "electric field gradients and quadrupole couplings", "method": {"name": "r²SCAN+U (U = 1.7 eV on Mn and 1 eV on Cr)", "program": "dft", "known_error": "In our tests on 74 crystals, none a known magnet or with a U, 83 quadrupole couplings lay typically 10% from the measured ones, but small ones can be far off, and in four salts with nearly degenerate d orbitals Fe's Mössbauer splittings were mostly 1.6 to 3 times too large."}, "notes": ["The gradients are for atoms at rest. Vzz is the tensor's principal value of largest size. A coupling is the size of eQVzz/h, for the isotope's tabulated quadrupole moment Q (Stone, IAEA, INDC(NDS)-0833, 2021). A site's number counts its element's sites in the structure's order.", "Spin–orbit coupling is left out, which can move the gradients at and beside Sb. In our tests it moved some heavy elements' by next to nothing, and Bi's in Bi₂Se₃ by over half.", "The gradients are those of the magnetic state, whose order, uneven filling of the orbitals or slight distortion can give a site a gradient or an asymmetry that the structure's symmetry forbids. Where it makes a site's atoms differ, the largest is given. An NQR line leaves out the hyperfine field of that order, which would split it.", "The remaining notes are on the crystal's structure and ground state.", "In our tests on oxides, the gap in r²SCAN with a U missed measured ones by 0.5 eV on average, and was about as often too wide as too narrow.", "r²SCAN+U can choose the wrong magnetic order, or give one to a crystal that really has none."], "values": {"sites": {"Mn": {"Vzz_1e21_V_per_m2": -4.03, "asymmetry": 0.25, "isotope": "55Mn", "quadrupole_coupling_size_MHz": 32.1, "highest_NQR_line_MHz": 9.52}, "Cr": {"Vzz_1e21_V_per_m2": 1.82, "asymmetry": 0.43, "isotope": "53Cr", "quadrupole_coupling_size_MHz": 6.62, "highest_NQR_line_MHz": 3.41}, "Sb": {"Vzz_1e21_V_per_m2": 2.95, "asymmetry": 0.24, "Vzz_axis": "at 74° to its shortest bond (to O)", "isotope": "121Sb", "quadrupole_coupling_size_MHz": 38.8, "highest_NQR_line_MHz": 11.5}, "O1": {"Vzz_1e21_V_per_m2": 8.28, "asymmetry": 0.35, "isotope": "17O", "quadrupole_coupling_size_MHz": 5.13, "highest_NQR_line_MHz": 1.5}, "O2": {"Vzz_1e21_V_per_m2": 8.53, "asymmetry": 0.33, "isotope": "17O", "quadrupole_coupling_size_MHz": 5.28, "highest_NQR_line_MHz": 1.55}, "O3": {"Vzz_1e21_V_per_m2": 7.82, "asymmetry": 0.3, "isotope": "17O", "quadrupole_coupling_size_MHz": 4.84, "highest_NQR_line_MHz": 1.43}}}, "structure": {"cell": {"a": 5.225, "b": 5.375, "c": 9.17, "beta": 124.25}, "sites": [["Mn", "4e", 0.2334, 0.0517, 0.7471], ["Cr", "2a", 0, 0, 0], ["Sb", "2d", 0.5, 0, 0.5], ["O", "4e", 0.1291, 0.1915, 0.4395], ["O", "4e", 0.2472, 0.694, 0.4344], ["O", "4e", 0.3714, 0.0543, 0.2512]], "relaxed_in": "r²SCAN+U (U = 1.7 eV on Mn and 1 eV on Cr)", "starting_structure": "a measured one from the Crystallography Open Database"}, "ground_state": {"method": "r²SCAN+U", "program": "dft", "energy_above_hull_meV_per_atom": 31, "magnetic_order": "antiferromagnetic"}, "notes_on_the_results": {"notes": ["By Löwdin's projections, Sb's p orbital along the axis of Vzz holds 0.61 electrons, and the two across it 0.62 each on average. These counts move charge from anions to cations, so they compare only between sites with like neighbours, and to about 0.03 electron. In our tests an imbalance of under 0.2 electron followed the gradient poorly."]}, "run_times": {"this_property": ["r²SCAN+U single point with electric field gradients (40 atoms, 96 k-points, spin-polarised): 77 s on 16 vCPUs (AMD EPYC).", "r²SCAN+U single point (40 atoms, 96 k-points, spin-polarised): 74 s on 16 vCPUs (AMD EPYC).", "Together these used 40 vCPU-minutes."]}}